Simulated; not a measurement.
{"formula": "Cs6AuI2Br3", "space_group": "C2/m", "property": "orbital make-up of the electronic states", "method": {"name": "r²SCAN+rVV10, with Löwdin's projections of the states", "program": "our DFT code", "known_error": "In our tests on 61 crystals, our DFT code and VASP agreed within 0.05 eV on a centre and 1 point on a share nine times in ten, but another choice of orbitals often changes a share by 10 to 60% of itself, and typically moves a centre by 0.1 eV, or by 0.3 for an early metal's d and 0.7 for a metal's p."}, "notes": ["Our DFT code projects the states on free atoms' orbitals, made orthogonal by Löwdin's method, and our own script averages over energy, so counts and shares are approximate.", "A shell's centre is the mean energy of the middle 80% of its filled states, over all its element's atoms, and its marks are the means around their 10% and 90% points. Its count includes its share of the bonds, so a formally empty shell has one too.", "Energies are from the valence-band top, and states are counted down to −12 eV, or −17 for Cs 5p, I 5p and Br 4p. A shell may have gaps between its marks, so its centre is a mean and needn't be a level. Weight in a distant band can pull a mark far out, and the centre too.", "The shares of the highest filled and the lowest empty state are means over any states that are degenerate with them. Those within 0.3 eV can differ, since a flatter band nearby can outweigh that state.", "The empty d shell of Cs isn't projected on, so the other atoms' shares take in part of that weight.", "These states are calculated without spin–orbit coupling, which would split Au 5d, Br 4p, Cs 5p and I 5p.", "The remaining notes are on the crystal's structure and ground state.", "In our tests on compounds of Rh, Ir, Pd, Pt or Au with oxygen or a halogen, the gap in r²SCAN+rVV10 was typically 30 to 50% narrower than HSE06's, which may itself be too wide."], "caution": "Some of these results are doubtful; see the notes after them.", "values": {"filled_shells": {"Cs 5p": {"electrons_per_atom": 6.0, "centre_eV": -7.29, "lower_mark_eV": -7.4, "upper_mark_eV": -7.2}, "Au 5d": {"electrons_per_atom": 10.0, "centre_eV": -0.94, "lower_mark_eV": -1.0, "upper_mark_eV": -0.9}, "I 5p": {"electrons_per_atom": 5.7, "centre_eV": -0.79, "lower_mark_eV": -1.2, "upper_mark_eV": -0.7}, "Br 4p": {"electrons_per_atom": 5.8, "centre_eV": -1.33, "lower_mark_eV": -1.5, "upper_mark_eV": -1.1}}, "shares_within_0.3_eV_of_the_valence_band_top_percent": {"I 5p": 4, "Br 4p": 4, "the rest": 92}, "shares_within_0.3_eV_of_the_conduction_band_bottom_percent": {"Br 4p": 2, "I 5p": 1, "the rest": 97}, "shares_of_the_highest_filled_state_percent": {"Br 4p": 2, "I 5p": 1, "the rest": 96}, "shares_of_the_lowest_empty_state_percent": {"Br 4p": 1, "I 5p": 1, "the rest": 98}}, "structure": {"cell": {"a": 22.712, "b": 5.204, "c": 10.433, "beta": 103.49}, "sites": [["Cs", "4i", 0.1627, 0, 0.5943], ["Cs", "4i", 0.1654, 0, 0.0703], ["Cs", "4i", 0.4949, 0, 0.2468], ["Au", "2a", 0, 0, 0], ["I", "4i", 0.3344, 0, 0.6676], ["Br", "2c", 0, 0, 0.5], ["Br", "4i", 0.3311, 0, 0.1645]], "relaxed_in": "r²SCAN+rVV10", "starting_structure": "a calculated one from the Alexandria database"}, "ground_state": {"method": "r²SCAN+rVV10", "program": "our DFT code", "energy_above_hull_meV_per_atom": 59, "magnetic_order": "none"}, "notes_on_the_results": {"notes": ["The highest energy at which Cs 5p holds most of the states is −7.14 eV, and the next band begins 5.50 eV above that.", "The rest of the states lies in shells that aren't named, such as most elements' outer s, or in no orbital, as between the atoms. At the valence-band top and conduction-band bottom it is so large that the named shells are a poor description. Most metals' empty p shells aren't projected on, so their neighbours' counts and shares take in part of that weight."]}, "run_times": {"this_property": ["Our DFT code, r²SCAN+rVV10 single point with density of states (12 atoms, 75 k-points, 726-point k-mesh for the density of states): 45 s on 16 vCPUs (AMD EPYC)."]}}